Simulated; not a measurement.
{"formula": "Ba2MgMoO6", "space_group": "Fm-3m", "property": "Seebeck coefficient against doping and temperature", "of": {"carriers": "electrons"}, "method": {"name": "Boltzmann equation at a constant relaxation time, on r²SCAN's bands with spin–orbit coupling", "program": "The DFT code and BoltzTraP2 26.3.1"}, "notes": ["BoltzTraP2 interpolated the bands from 59 k-points that symmetry leaves distinct, and misses further points near the edges by about 1 meV.", "Each mass is that of one parabolic band with as many electrons and the same conductivity or Seebeck coefficient.", "While one sign of carrier conducts, the coefficient depends on how the relaxation time changes with energy, and not on its length. The second set of values has scattering in proportion to the density of states, which in doped crystals missed measurements by more, nearly always falling short, and sometimes had the wrong sign.", "Doping only moves the Fermi level in the static crystal's bands, which is crude at 10²¹ per cm³. Phonon drag and polarons are left out, and whether the crystal can be so doped or so heated isn't calculated.", "The remaining notes are on the crystal's structure and ground state.", "The gap in r²SCAN is typically 20 to 30% too narrow, by our tests."], "caution": "Some of these results are doubtful; see the notes after them.", "structure": {"cell": {"a": 8.098}, "sites": [["Ba", "8c", 0.25, 0.25, 0.25], ["Mg", "4a", 0, 0, 0], ["Mo", "4b", 0.5, 0.5, 0.5], ["O", "24e", 0.2618, 0, 0]], "relaxed_in": "r²SCAN", "starting_structure": "a calculated one from the Materials Cloud three-dimensional crystals database, as copied in the data set Massive Atomic Diversity"}, "values": {"net_doping_per_cm3": [1e+18, 1e+19, 1e+20, 1e+21], "seebeck_coefficient_microvolt_per_K": {"300 K": [-626, -428, -236, -84], "600 K": [-718, -520, -323, -143], "900 K": [-765, -566, -369, -178]}, "seebeck_coefficient_with_scattering_by_density_of_states_microvolt_per_K": {"300 K": [-572, -375, -187, -48], "600 K": [-661, -463, -268, -92], "900 K": [-710, -511, -314, -125]}, "conductivity_over_relaxation_time_1e18_per_ohm_m_s": {"300 K": [0.023, 0.23, 2.3, 21], "600 K": [0.021, 0.21, 2.1, 19], "900 K": [0.018, 0.18, 1.8, 16]}, "fermi_level_above_the_conduction_band_bottom_eV": {"300 K": [-0.12, -0.06, 0.0, 0.12], "600 K": [-0.31, -0.19, -0.06, 0.09], "900 K": [-0.51, -0.33, -0.15, 0.05]}, "conductivity_mass_in_electron_masses": {"300 K": [1.2, 1.2, 1.2, 1.4], "600 K": [1.4, 1.4, 1.4, 1.5], "900 K": [1.6, 1.6, 1.6, 1.7]}, "seebeck_mass_in_electron_masses": {"300 K": [2.8, 2.8, 2.8, 2.9], "600 K": [2.8, 2.8, 2.8, 2.8], "900 K": [2.7, 2.7, 2.7, 2.6]}, "highest_power_factor_over_relaxation_time_1e10_W_per_m_K2_s": {"300 K": 16, "600 K": 39, "900 K": 51}, "doping_at_that_power_factor_per_cm3": {"300 K": 4e+20, "600 K": 9e+20, "900 K": 1e+21}, "seebeck_coefficient_at_that_power_factor_microvolt_per_K": {"300 K": -137, "600 K": -154, "900 K": -178}, "gap_of_these_bands_eV": 2.49}, "ground_state": {"method": "r²SCAN", "program": "dft", "energy_above_hull_meV_per_atom": 0, "magnetic_order": "none"}, "notes_on_the_results": {"notes": ["The bands have a gap of 2.49 eV, against a gap of 2.50 eV without spin–orbit coupling.", "Within 0.3 eV of their bottom, the conduction bands have minima at X (3 valleys). Valleys with a barrier of under 15 meV between them count as one.", "The highest power factor is sought among the dopings of 10¹⁷ to 10²¹ per cm³ that give the coefficient the carriers' own sign, and leave the Fermi level within 0.5 eV of the gap. At 900 K it is still rising at one of those limits."], "on_the_method": {"known_error": "In our only tests with gaps over 1 eV in r²SCAN, on three oxides and TiCoSb, whose gaps reach 2.2 eV, it fell short of all 14 measured coefficients, typically by a third."}}, "run_times": {"this_property": ["r²SCAN+SOC single point with band energies (10 atoms, 4×4×4 k-mesh, bands at 20 k-points): 14 s on 4 vCPUs (AMD EPYC).", "r²SCAN+SOC single point with band energies (10 atoms, 4×4×4 k-mesh, bands at 71 k-points): 10 s on 16 vCPUs (AMD EPYC).", "BoltzTraP2, band interpolation and Boltzmann transport (10 atoms, 12 bands, 59 irreducible k-points): 7 s on 4 vCPUs (Intel Xeon).", "BoltzTraP2, band interpolation and search for valleys (10 atoms, 12 bands, 59 irreducible k-points): 3 s on 4 vCPUs (Intel Xeon).", "Together these used 4.3 vCPU-minutes."]}}